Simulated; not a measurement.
{"formula": "Cs2ZnPb", "space_group": "Cmcm", "property": "effective masses", "method": {"name": "r²SCAN without spin–orbit coupling or phonons, as the bare bands' conductivity masses, averaged over each edge's carriers at 300 K", "program": "The DFT code and BoltzTraP2 26.3.1", "known_error": "In our tests against HSE06 with spin–orbit coupling, r²SCAN's mean masses were 8% off for the electrons of 12 semiconductors and 13% off for the holes of nine, which were mostly too light."}, "notes": ["A carrier's mass is the harmonic mean over directions.", "The distance to the next band is the least at one k-point, among the states within 0.1 eV of the edge.", "Spin–orbit coupling on its heavy atoms can change the masses markedly.", "Coordinates of k are in the reciprocal axes of the conventional cell."], "caution": "Some of these results are doubtful; see the notes after them.", "values": {"electron_mass_mₑ": 0.2, "electron_masses_by_direction_mₑ": {"along c": 0.19, "along b": 0.2, "along a": 0.21}, "electron_density_of_states_mass_mₑ": 0.19, "effective_density_of_conduction_states_at_300_K_per_cm3": 2.1e+18, "conduction_bottom_at": "Γ", "distance_to_the_next_conduction_band_eV": 0.1, "hole_mass_mₑ": 1.4, "hole_masses_by_direction_mₑ": {"along a": 0.81, "along c": 1.8, "along b": 3.1}, "hole_density_of_states_mass_mₑ": 1.6, "effective_density_of_valence_states_at_300_K_per_cm3": 5.3e+19, "valence_top_at": "Γ", "distance_to_the_next_valence_band_eV": 0.36}, "structure": {"cell": {"a": 12.179, "b": 8.303, "c": 7.173}, "sites": [["Cs", "8g", 0.1646, 0.3354, 0.25], ["Zn", "4a", 0, 0, 0], ["Pb", "4c", 0, 0.7651, 0.25]], "relaxed_in": "r²SCAN", "starting_structure": "a calculated one from the Open Quantum Materials Database"}, "ground_state": {"method": "r²SCAN", "program": "dft", "energy_above_hull_meV_per_atom": 0, "magnetic_order": "none"}, "notes_on_the_results": {"notes": ["With spin–orbit coupling the valence top is at a point near k = (0, 0.46, 0.37), so the holes' masses may differ from these.", "The remaining notes are on the crystal's structure and ground state.", "Spin–orbit coupling narrows the gap in r²SCAN little, if at all. In our tests on such compounds of Pb, Bi or Po, that gap was typically 20 to 30% narrower than HSE06's, which may itself be too wide."]}, "run_times": {"this_property": ["r²SCAN single point with band energies (8 atoms, 72 k-points, bands at 36 k-points): 29 s on 4 vCPUs (Intel Xeon).", "r²SCAN single point with band energies, 5 runs (8 atoms, 72 k-points): from 9 s to 19 s (both of those: bands at 320 k-points) on 16 vCPUs, summing to 69 s.", "BoltzTraP2, band interpolation and Boltzmann transport (8 atoms, 6 bands, 567 irreducible k-points): 11 s on 4 vCPUs (AMD EPYC).", "Together these used 21 vCPU-minutes."]}}